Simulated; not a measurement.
{"formula": "Ta2C", "space_group": "Pbcn", "property": "Raman spectrum", "method": {"name": "harmonic modes at Γ, from force constants by perturbation theory in r²SCAN", "program": "The DFT code, with our own scripts for the modes and their symmetries", "known_error": "In our tests on 8 metals, half of 23 measured Raman lines were met within 2.1%, but three were 13 to 15% off."}, "notes": ["Only a few kinds of bond are examined in naming a mode's motion, so it may also stretch others.", "The lines' areas aren't calculated.", "The k-points can move a metal's low modes far: in our tests a denser mesh raised one by half in one metal, and made a large imaginary one real in another.", "The values leave out spin–orbit coupling."], "caution": "Some of these results are doubtful; see the notes after them.", "structure": {"cell": {"a": 4.911, "b": 6.25, "c": 5.387}, "sites": [["Ta", "8d", 0.2432, 0.121, 0.0776], ["C", "4c", 0, 0.3803, 0.25]], "relaxed_in": "r²SCAN", "starting_structure": "a calculated one from the Alexandria database"}, "values": {"lines_allowed_by_symmetry": 18, "strongest_line_cm-1": null, "strongest_line_percent_of_area": null, "strongest_line_efficiency_1e-9_per_cm_per_sr": null, "total_efficiency_1e-9_per_cm_per_sr": null, "lines": [{"frequency_cm-1": 117, "symmetry": "B3g", "kinetic_energy_and_motion": "Ta 100%"}, {"frequency_cm-1": 130, "symmetry": "Ag", "kinetic_energy_and_motion": "Ta 99%"}, {"frequency_cm-1": 139, "symmetry": "B2g", "kinetic_energy_and_motion": "Ta 99%"}, {"frequency_cm-1": 143, "symmetry": "B1g", "kinetic_energy_and_motion": "Ta 98%"}, {"frequency_cm-1": 144, "symmetry": "Ag", "kinetic_energy_and_motion": "Ta 100%"}, {"frequency_cm-1": 156, "symmetry": "B3g", "kinetic_energy_and_motion": "Ta 100%"}, {"frequency_cm-1": 163, "symmetry": "B1g", "kinetic_energy_and_motion": "Ta 100%"}, {"frequency_cm-1": 174, "symmetry": "Ag", "kinetic_energy_and_motion": "Ta 98%"}, {"frequency_cm-1": 175, "symmetry": "B2g", "kinetic_energy_and_motion": "Ta 100%"}, {"frequency_cm-1": 180, "symmetry": "B3g", "kinetic_energy_and_motion": "Ta 98%"}, {"frequency_cm-1": 189, "symmetry": "B1g", "kinetic_energy_and_motion": "Ta 98%"}, {"frequency_cm-1": 234, "symmetry": "B2g", "kinetic_energy_and_motion": "Ta 100%"}, {"frequency_cm-1": 622, "symmetry": "Ag", "kinetic_energy_and_motion": "C 97%; stretches Ta–C"}, {"frequency_cm-1": 626, "symmetry": "B1g", "kinetic_energy_and_motion": "C 98%; stretches Ta–C"}, {"frequency_cm-1": 641, "symmetry": "B3g", "kinetic_energy_and_motion": "C 98%; stretches Ta–C"}, {"frequency_cm-1": 674, "symmetry": "B2g", "kinetic_energy_and_motion": "C 99%; stretches Ta–C"}, {"frequency_cm-1": 680, "symmetry": "B1g", "kinetic_energy_and_motion": "C 98%; stretches Ta–C"}, {"frequency_cm-1": 720, "symmetry": "B3g", "kinetic_energy_and_motion": "C 100%; stretches Ta–C"}], "optical_modes_by_where_symmetry_allows_them": {"Raman": "4Ag + 5B1g + 4B2g + 5B3g", "infrared": "4B1u + 3B2u + 4B3u", "neither Raman nor infrared": "4Au"}}, "ground_state": {"method": "r²SCAN", "program": "dft", "energy_above_hull_meV_per_atom": 51, "magnetic_order": "none"}, "notes_on_the_results": {"notes": ["In r²SCAN the crystal has no gap, so any laser would be in resonance.", "A separate calculation of its harmonic spectrum, by frozen waves, found no imaginary mode at its own wavevectors.", "The remaining notes are on the crystal's structure and ground state.", "The crystal lies 51 meV per atom above another structure of this formula, a measured one (COD 8101059) in space group P-3m1."]}, "run_times": {"this_property": ["r²SCAN DFPT Γ-point phonons with their ground state (12 atoms, 500 k-points): 14 min on 16 vCPUs (Intel Xeon)."]}}